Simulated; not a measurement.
{"film": "amorphous In–Ga–Zn oxide (In:Ga:Zn = 4:2:3)", "defect": "an oxygen vacancy", "method": "Plane-wave PAW DFT in VASP 6.6.1, with the potentials In_d, Ga_d_GW, Zn, O and H, at 450 eV, in a periodic amorphous cell of about 72 metal atoms, made self-consistent at the one k-point (¼, ¼, ¼). Each run begins with a rough one in PBEsol, which in a charged cell gives a BRMIX warning, as it starts from neutral atoms. Every run is a single point at a structure that r²SCAN relaxed in our DFT code, in a cell that a learned potential had quenched. A defect's structure is a minimum from a search about one site. It needn't be the lowest there, nor its charge the stable one. The cell has one defect for about 100 O, and a uniform background cancels any charge. Its O are matched to the perfect film's by the least movement, which also names any vacant site, and a distance from the defect is from the nearest of that site and its H. r²SCAN and LAK are meta-GGAs, and HSE06 is a screened hybrid. A shift is a core electron's binding energy, as XPS sees it, less its element's mean in the perfect cell. An initial-state shift has no hole, and is that of the depth of r²SCAN's 1s level, for the metals too. A shift with the hole comes from the cost in total energy of taking an electron from one atom's O 1s, In 3d, Ga 2p or Zn 2p shell and out of the cell, while the valence electrons relax, without spin, and the atoms and the other core electrons are held. That cost less the 1s level's depth is set against its mean over eight O, or two atoms of that metal, drawn at random from the perfect cell, and the difference is added to the initial-state shift. A defect's cell is aligned with the perfect one on the levels of the half of the atoms that lie furthest from the defect. The atoms described are any hydroxyl's O, the nearest metal to any H on metal and, where electrons are trapped, the nearby metal or pair of metals whose spheres gain most s electrons in r²SCAN. Beside an H, those must also match the metals that hold the electrons in our DFT code. If that leaves no O or no metal, the most changed one is added, which is that within 4 Å whose 1s level the defect moves most, up or down. In, Ga and Zn count as bonded to O within 2.65, 2.35 and 2.5 Å, and to H within 2.45, 2.2 and 2.25, and H to O within 1.3.", "film's_making": "The film is modelled by 6 cubic, periodic and stoichiometric cells of 168 atoms, with no surface and no hydrogen of their own. A learned potential cooled each from a melt, at 10 K/ps from 1,900 to 700 K, at no pressure. 2 more of this film's cells were dropped for beginning to crystallise. r²SCAN relaxed the cells to zero pressure, though a cube keeps a shear stress of about 1 GPa, and aged them: it put a vacancy (neutral, and +2) or a proton at each O, or a hydride beside each metal atom, relaxed, undid that and relaxed again, and kept any form that was over 0.04 eV lower with no O–O or metal–metal bond. A wider search can still find lower ones. A sputtered or ALD film isn't made so, and its structure may differ.", "known_errors": "An initial-state shift can have the wrong sign beside a defect: in our first 450 or so defects, r²SCAN's hole added 0.4 to 1.0 eV at a hydroxyl, and took 0.3 to 1.0 eV from a metal with trapped electrons, 0.2 ± 0.1 from a hydride's metal and 0.1 ± 0.2 from an O beside a vacancy. Beside a charged defect that was alone, with no free carriers, the shifts would be roughly 0.2 eV higher for each positive charge and lower for each negative one, which can be 100% of them, and that isn't added. The few drawn atoms leave the zero of the shifts with a hole unsure by about 0.04 eV, or 8% of a shift of 0.5 eV. In five defects' cells, a cutoff of 600 eV or four k-points moved r²SCAN's shifts by at most 0.01 eV, or 2% of their mean size. Between gases, such shifts were within about 5% of those of PySCF with all electrons, though each metal had only two or three gases. No larger cell was tried, and no second code has repeated a film.", "lab_check": "Against hydroxyls' measured O 1s shifts in eight crystalline hydroxides and oxyhydroxides, r²SCAN's were 14% (0.16 eV) off on average, mostly too small, which passes our bar of 25%. LAK's and HSE06's were 12% off. In amorphous InGaZnO₄, ZnGa₂O₄ and ZnAl₂O₄, seven separations of O 1s from a metal's line, less the same in that metal's own oxide, were 92% (0.23 eV) off in r²SCAN, which misses that bar, though the sources themselves scatter by 0.1 to 0.3 eV. The shifts of metal–metal bonds in GaSe and InSe had the right sign and were 33% too small, but are too few for a test. No shift at a vacancy or a hydride was checked.", "series": "XPS shifts: oxygen vacancies in amorphous In–Ga–Zn oxide (In:Ga:Zn = 4:2:3)", "cell": {"name": "cell 2, site 73", "atoms_with_no_defect": "In32 Ga16 Zn24 O96", "side_Å": 12.93, "film's_density_g/cm³": 6.04}, "charge": "0", "metals_about_the_vacant_site_in_the_perfect_film": "In2Zn2", "atoms_within_4_Å_of_the_defect_or_described_below,_by_their_numbers_in_this_cell,_xyz_in_Å": "the vacant site: 0.00 0.00 0.00; In 6: 1.59 -0.64 -0.04; In 21: 0.22 1.05 -1.87; Zn 64: -1.79 -1.31 -0.09; Zn 65: 0.02 -0.07 2.62; O 92: -1.57 -0.94 1.88; O 144: 1.72 -0.68 2.08; O 83: -2.79 0.39 -0.36; O 72: -0.87 -2.06 -1.99; O 85: 1.61 2.54 -0.53; O 111: 1.80 -2.77 -0.42; O 105: -1.44 2.50 -1.66; In 5: -2.43 2.33 0.20; O 165: 1.86 -0.04 -2.90; O 89: 3.53 -0.08 -0.56; O 87: -0.67 -3.56 0.23; O 84: -1.04 0.52 -3.46; Ga 36: 0.42 -3.32 -1.52; O 166: -1.31 3.43 1.43", "about_this_form": ["In r²SCAN this form's highest filled level lies 0.3 to 0.7 eV under the conduction edge. "], "atoms": [{"line": "O 1s of atom 165", "is": "the most changed O within 4 Å", "neighbours_(and_how_many_O_each_metal_has)": "Ga at 1.81 Å (4 O), Zn at 1.92 Å (4 O), In at 2.23 Å (5 O)", "from_the_defect_Å": 3.45, "in_the_perfect_film": "Ga at 1.84 Å (4 O), Zn at 1.99 Å (4 O), In at 2.22 Å (6 O), In at 2.61 Å (5 O)", "moved_from_there_Å": 0.48, "initial-state_shift_in_r²SCAN_eV": -0.24, "of_which_the_change_from_the_perfect_film_eV": -0.66, "shift_with_the_hole_eV": {"r²SCAN": -0.27, "LAK": -0.27, "HSE06": -0.32}}, {"line": "In 3d of atom 6", "is": "a metal with a share of the trapped electrons", "neighbours": "O at 2.08, 2.13 and 2.17 Å; nearest metal In at 2.84 Å", "from_the_defect_Å": 1.72, "in_the_perfect_film": "O at 2.02, 2.07, 2.10, 2.12 and 2.61 Å; nearest metal Zn at 3.04 Å", "moved_from_there_Å": 0.42, "s_electrons_gained_in_r²SCAN": 0.13, "initial-state_shift_in_r²SCAN_eV": 0.27, "of_which_the_change_from_the_perfect_film_eV": -0.04, "shift_with_the_hole_eV": {"r²SCAN": -0.29, "LAK": -0.32, "HSE06": -0.3}}, {"line": "In 3d of atom 21", "is": "a metal with a share of the trapped electrons", "neighbours": "O at 2.09, 2.21, 2.23, 2.35 and 2.44 Å; nearest metal In at 2.84 Å", "from_the_defect_Å": 2.16, "in_the_perfect_film": "O at 2.08, 2.14, 2.17, 2.22, 2.31 and 2.32 Å; nearest metal Ga at 3.00 Å", "moved_from_there_Å": 0.12, "s_electrons_gained_in_r²SCAN": 0.08, "initial-state_shift_in_r²SCAN_eV": 0.31, "of_which_the_change_from_the_perfect_film_eV": 0.17, "shift_with_the_hole_eV": {"r²SCAN": -0.18, "LAK": -0.22, "HSE06": -0.22}}], "other_atoms_within_4_Å": {"columns": "the atom (and its neighbours), its distance from the defect in Å, its initial-state shift in r²SCAN, and the change in that from the perfect film, in eV", "rows": ["Zn 64 (4 O, was 5 O) 2.22 0.28 0.49", "Zn 65 (3 O, was 4 O) 2.62 0.74 0.43", "O 92 (GaZn3) 2.63 0.53 0.40", "O 144 (In2Zn2) 2.79 0.21 -0.05", "O 83 (In2Zn) 2.84 -0.21 0.12", "O 72 (Ga2Zn2) 2.99 0.37 0.18", "O 85 (InGa2) 3.05 0.07 -0.30", "O 111 (In3Ga) 3.33 0.14 -0.23", "O 105 (In2Zn2) 3.33 -0.09 -0.03", "In 5 (4 O) 3.37 -0.25 0.03", "O 89 (InGaZn) 3.58 -0.28 -0.31", "O 87 (In2Ga) 3.63 -0.31 0.08", "O 84 (InGaZn) 3.65 -0.45 -0.07", "Ga 36 (5 O) 3.68 0.11 0.10", "O 166 (InZn2) 3.94 -0.32 0.01"]}, "initial-state_shifts_in_r²SCAN_of_the_cell's_95_O": {"mean_change_from_the_perfect_film_of_the_12_within_4_Å_eV": -0.07, "greatest_eV": {"here": 0.79, "at_the_same_sites_in_the_perfect_film": 0.83}, "number_over_+0.8_eV": {"here": 0, "at_the_same_sites_in_the_perfect_film": 1}}, "mean_seconds_for_one_hole_on_16_vCPUs,_with_the_last_two_starting_from_r²SCAN's_orbitals": {"the start in PBEsol": 241, "r²SCAN": 418, "LAK": 516, "HSE06": 2718}, "run_times": ["r²SCAN ground state, with core levels and field gradients, in VASP, 2 runs (167 to 168 atoms): 508 to 697 s each on 16 vCPUs (AMD EPYC, Intel Xeon).", "single points with a core hole in r²SCAN, then LAK, then HSE06, in VASP, 3 runs (167 atoms): 3,022 to 4,342 s each on 16 vCPUs (AMD EPYC).", "LAK ground state, with core levels and field gradients, in VASP (167 atoms): 1,055 s on 16 vCPUs (Intel Xeon).", "HSE06 ground state, with core levels and field gradients, in VASP (167 atoms): 2,787 s on 16 vCPUs (AMD EPYC)."]}